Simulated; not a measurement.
{"formula": "Hf2AuGa2", "space_group": "P4/mbm", "property": "electric field gradients and quadrupole couplings", "method": {"name": "r²SCAN", "program": "dft", "known_error": "These runs use's own PAW data, which differ from the ground state's."}, "notes": ["The gradients are for atoms at rest. Vzz is the tensor's principal value of largest size. A coupling is the size of eQVzz/h, for the isotope's tabulated quadrupole moment Q (Stone, IAEA, INDC(NDS)-0833, 2021).", "Spin–orbit coupling is left out, which can move the gradients at and beside Hf and Au. In our tests it moved some heavy elements' by next to nothing, and Bi's in Bi₂Se₃ by over half."], "caution": "Some of these results are doubtful; see the notes after them.", "values": {"sites": {"Hf": {"Vzz_1e21_V_per_m2": -19.3, "asymmetry": 0.01, "isotope": "177Hf", "quadrupole_coupling_size_MHz": 1576, "highest_NQR_line_MHz": 338}, "Au": {"Vzz_1e21_V_per_m2": -6.42, "asymmetry": 0.0, "Vzz_axis": "along c", "isotope": "197Au", "quadrupole_coupling_size_MHz": 84.9, "highest_NQR_line_MHz": 42.4}, "Ga": {"Vzz_1e21_V_per_m2": -6.11, "asymmetry": 0.21, "isotope": "69Ga", "quadrupole_coupling_size_MHz": 25.3, "highest_NQR_line_MHz": 12.7}}}, "structure": {"cell": {"a": 6.553, "c": 4.164}, "sites": [["Hf", "4g", 0.1665, 0.6665, 0], ["Au", "2b", 0, 0, 0.5], ["Ga", "4h", 0.3665, 0.8665, 0.5]], "relaxed_in": "r²SCAN", "starting_structure": "a calculated one from the Alexandria database"}, "ground_state": {"method": "r²SCAN", "program": "dft", "energy_above_hull_meV_per_atom": null, "magnetic_order": "none"}, "notes_on_the_results": {"notes": ["By Löwdin's projections in the DFT code, Au's d orbitals hold 9.46 electrons, and dxy + dx²−y² − (dxz + dyz)/2 − dz² is −0.10, with z along the axis of Vzz. These counts move charge from anions to cations, so they compare only between sites with like neighbours, and to about 0.03 electron. A positive imbalance makes Vzz more positive, but uneven p orbitals, which aren't counted, often outweigh it.", "The gradient at Au is less sure than the known error says. Those of linear gold(I) were 11 to 38% too small, and those of square-planar gold(III) up to 1.9 mm/s off, most of all where the measured one is near zero.", "At Hf and Ga, a coarser mesh of k-points may change the gradient by up to a quarter, or by 0.04 × 10²¹ V/m² where it is small.", "The remaining notes are on the crystal's structure and ground state.", "We don't give the energy above the hull, which is in doubt."]}, "run_times": {"this_property": ["r²SCAN single point with electric field gradients (10 atoms, 2,106 k-points): 68 s on 4 vCPUs (Intel Xeon).", "r²SCAN single point with electric field gradients on a coarser k-mesh as a check (10 atoms, 1,024 k-points): 38 s on 4 vCPUs (Intel Xeon).", "r²SCAN single point (10 atoms, 504 k-points): 28 s on 4 vCPUs (AMD EPYC).", "Together these used 8.9 vCPU-minutes."]}}